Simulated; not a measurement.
{"series": "the O 1s line of O that is bonded to three Ti and two Hf at an interface, from that of the amorphous HfO₂ there, by the stack", "what_changes": "the stack, and the atom's own place and strain", "about": "These values are gathered from the members' own records, and the series may have further members that aren't given here. A pair of members is compared in the methods that have both. The methods disagree on it if two put it in opposite orders, each by more than any stated margin, and it's otherwise too close to tell if one is within that margin. Signs are counted likewise. A percentage is null where the mean size is within the margin. Agreement between methods doesn't show that they're right.", "quantities": [{"quantity": "its shift, in eV", "methods_and_checks": ["XPS binding energies by ΔSCF in VASP 6.6.1, with plane waves to 420 eV and PAW potentials, in the meta-GGA r²SCAN, the meta-GGA LAK and the GGA PBEsol, each self-consistent. A binding energy is the total energy with one core electron taken from one atom, less the ground state's, with the atoms held. The valence electrons relax about the hole. The hole is spherical and has no spin, and the other core electrons are frozen, so there are no multiplets, spin–orbit splittings, satellites or widths. The structures were relaxed beforehand in our DFT code's r²SCAN. The runs have the one k-point (¼, ¼, 0), 0.2 eV of Gaussian smearing and no spin. The electron goes to the Fermi level, so the cell stays neutral. The hole's periodic images are removed by this study's own model of a Gaussian charge between grounded plates, with the oxide's calculated optical permittivity. The metal's electrons screen the hole, partly on its own atom, whose gain is counted in the bands within about 1 eV of the Fermi level. Holes are made only in the metal and within about 5.5 Å of it, since in so small a cell a further one and its images can pull the oxide's conduction band down to the Fermi level. Each binding energy is calculated as a difference from the same line in a gas, and put on an absolute scale by the measured O 1s at 539.9 eV in H₂O (as given in Huang, J. Chem. Theory Comput., 20, 7990, 2024). A shift uses no measured value. Against measurements, this study's HSE06 values (r²SCAN's at metals) were off on average by 0.32 eV (28.4%) in 55 shifts of atoms at interfaces or defects (with the right sign in 50 of the 51 of 0.3 eV or more), 0.33 eV (12.1%) in 16 shifts between layers (with the right sign in 16 of the 16 of 0.3 eV or more) and 0.42 eV (42% of a typical shift of 1 eV) in 38 lines counted from another element's or from a metal's Fermi level. Our marks are 25% with nine right signs in ten for each of the first two groups, and 0.5 eV for the third. By those, the first misses. Without GeO₂'s values, whose miss led us to change Ge's PAW file, the first group was 0.29 eV (26.6%) off, and the first misses. 49 more measured values have no calculated one. A measured peak's assignment to a bonding is itself often inferred, and some were measured on another shell, as Ga's and Ge's 3d. Of the shifts in the first two groups, O's 12 were 0.50 eV (32.1%) off. As a test of the frozen core, HSE06's shifts between gas molecules were set against all-electron ΔSCF in PySCF: O 1s was, on average over 15 shifts, 0.02 eV (1%) off. Each value is one atom's, in one small model, and atoms of one bonding differ by a few tenths of an eV in a glass. The core is frozen but for the hole."], "members": [{"member": "O130 in a stack of amorphous HfO₂ between TiN(111) electrodes with 5.2 more O per nm², 1.4 Å outside the electrode's outer plane at interface 2", "note": "The Ti-ended electrode has taken more than the further oxygen, and has left three or four neutral O vacancies through the film, so this oxide is reduced, and most of its inner sites lie near one. At a gate the oxide's mean line has the screening of up to three holes, which the metal screens unevenly, so it's uncertain by a few tenths of an eV.", "r²SCAN": 0.14, "LAK": 0.14}, {"member": "O269 in a stack of amorphous HfO₂ between TiN(111) electrodes with 5.2 more O per nm², 1.4 Å outside the electrode's outer plane at interface 1", "note": "The Ti-ended electrode has taken more than the further oxygen, and has left three or four neutral O vacancies through the film, so this oxide is reduced, and most of its inner sites lie near one. At a gate the oxide's mean line has the screening of up to three holes, which the metal screens unevenly, so it's uncertain by a few tenths of an eV.", "r²SCAN": -0.18, "LAK": -0.18}], "agreement": {"margin": 0.1, "LAK against r²SCAN": {"on_each_member's_sign": {"agree": 2, "disagree": 0}, "on_each_pair's_order": {"agree": 1, "disagree": 0}, "mean_difference": 0.0, "mean_absolute_difference_as_percent_of_the_mean_size": 0.0, "mean_absolute_difference_in_changes_between_members_as_percent_of_their_mean_size": 0.0}}}]}